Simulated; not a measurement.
{"material": "amorphous SiO₂/largely crystalline HfO₂ with an oxide layer of 50% Ba and 50% Th", "family": "dipole layers between amorphous silica and largely crystalline hafnia", "design": {"dopant": "Ba", "codopant": "Th", "share": 50}, "added_cations_1e14_per_cm2": {"Ba": 3.63, "Th": 3.63}, "method": "Learned potentials made this structure. NEP89 quenched the two films, and PET-MAD relaxed them, and then, with every mass set to 25 u, melted the middle of the stack at 5000 K, held it at 3200 K for 4.5 ps, cooled it to 1400 K in 9 ps and then to 100 K, and relaxed it. r²SCAN at 500 eV (PAW, Γ point, dipole correction) then relaxed it for up to 12 steps, towards 0.12 eV/Å. Atoms tagged 0 stayed where the potentials put them, and those tagged 2 moved as one body. The undoped stacks' and crystalline oxides' values were calculated beforehand in the DFT code, with the same PAW files. A threshold shift is the vacuum step of a blank, which is the same stack with a layer of HfO₂, less this stack's.", "check_against_measurements": "This method missed its check: for six elements, differences between mean shifts were 0.32 V off, where 0.25 was allowed and predicting no change gives 0.44. That supports a large change's direction, and not its size. The other quantities are unchecked. No measured shift was compared for Ba. No measured shift was compared for Th.", "limits": "There is no silicon channel, gate metal or fixed charge, and the layer was put at the interface by hand. The potentials have no explicit long-range electrostatics. PET-MAD's energies favour large dipoles more than r²SCAN's do, so it probably exaggerates differences between layers. The slab's free faces can set its gap. The melt's height is fixed by an assumed volume for each oxide, which the added thickness mostly repeats.", "note": "This is one small glass. Its step scatters from glass to glass by 0.6 to 1.2 V, depending on the layer, so only the mean of many is a prediction. A state's shares are as the DFT code divides it among the atoms, and another division would give other shares.", "zero_of_the_shifts": "The blank only adds HfO₂ to HfO₂, which should shift nothing, yet its vacuum step lies 0.26 ± 0.05 V from that of the stack with no layer, for an unknown cause. So the zero of these shifts is unsure by about that much, and those from the blank were mostly more negative than the measured ones.", "threshold_shift_of_all_cells_V": {"mean": -1.018, "standard_error": 0.074, "cells": 128, "mean_from_the_stack_with_no_layer": -0.753}, "r2SCAN": {"vacuum_step_hafnia_less_silica_eV": -0.744, "slab_gap_eV": 3.883, "highest_filled_state_shares": {"O": 0.96, "Si": 0.01, "Hf": 0.03, "Ba": 0.0, "Th": 0.01}, "lowest_empty_state_shares": {"O": 0.47, "Si": 0.0, "Hf": 0.51, "Ba": 0.0, "Th": 0.01}, "threshold_shift_V": -0.845, "largest_force_left_eV_per_angstrom": 0.225, "dopants": {"Ba": {"effective_coordination_number": 6.58, "oxygen_bond_angstrom": 2.815, "share_of_its_oxygens_on_Si": 0.64, "share_of_its_oxygens_on_Hf": 0.44}, "Th": {"effective_coordination_number": 6.23, "oxygen_bond_angstrom": 2.365, "share_of_its_oxygens_on_Si": 0.36, "share_of_its_oxygens_on_Hf": 0.64}}, "Si_O_Si_bridges": 40, "oxygens_on_one_Si": 16, "O_O_bonds": 0}, "structure_from_the_learned_potentials": {"cell_angstrom": [10.5, 10.5, 30.0], "elements": "O Si O O Si O O O O O O O Si Si O O Si Si O O Si O O O O O O Si Si O Si Si O Si Si Si O Si O O O Si Si O O O O O Si Si O O Si Si O O O O O O Si O O O O Si O O O O Si O O O O Hf O O Hf O O O O O O O Hf O O O O O O Hf O O O O Hf O O O Hf Hf O O Hf Hf O O O O O O O O Hf O Hf O Hf Hf O Hf O Hf O Hf O Hf Hf O Hf O O Hf O Hf Hf O O Hf O Hf O Ba Th O O O O O O Th O O Th Th O Ba O O Ba Ba", "tags": "11101010001001110000010010011111101100010101111100010010000101001011001012222211221111222121212211221211112221111112122212222121211121212221121111111111111111111111", "positions_angstrom": [[2.642, 5.241, 10.443], [1.744, 8.193, 12.176], [9.541, 2.597, 11.832], [10.174, 3.996, 5.44], [1.67, 0.216, 16.362], [6.128, 1.006, 5.918], [5.482, 1.164, 10.308], [4.032, 7.667, 8.541], [0.287, 7.834, 7.756], [8.171, 8.088, 8.105], [5.162, 10.476, 12.702], [9.475, 1.37, 5.831], [5.433, 10.312, 6.812], [3.582, 4.06, 9.763], [9.727, 8.805, 10.088], [8.746, 0.123, 12.01], [9.619, 8.668, 8.506], [2.504, 10.096, 7.074], [2.319, 4.42, 5.818], [2.261, 8.677, 6.272], [0.765, 8.012, 6.211], [7.041, 6.844, 10.265], [1.303, 0.606, 6.701], [10.314, 9.224, 5.601], [8.494, 7.971, 12.173], [5.412, 8.695, 6.494], [7.575, 3.194, 5.742], [2.974, 4.837, 17.837], [5.397, 10.257, 11.151], [4.331, 2.743, 12.639], [6.936, 7.86, 11.568], [8.368, 1.641, 11.415], [10.493, 4.394, 10.03], [4.936, 7.294, 7.237], [5.628, 3.29, 11.929], [1.442, 4.166, 10.835], [6.409, 2.52, 8.044], [6.594, 1.3, 9.105], [6.242, 6.45, 7.684], [2.392, 2.913, 10.218], [8.523, 5.543, 8.664], [9.448, 9.2, 11.636], [10.264, 0.127, 6.485], [8.041, 1.388, 9.808], [1.25, 4.067, 12.432], [2.884, 8.997, 12.953], [5.936, 7.507, 12.753], [6.692, 9.319, 10.877], [9.132, 2.937, 6.148], [0.816, 5.0, 6.072], [6.099, 10.469, 8.295], [2.094, 8.007, 10.564], [6.217, 2.586, 6.419], [9.75, 4.507, 8.538], [9.899, 5.244, 18.179], [9.269, 3.171, 7.752], [0.504, 5.069, 7.67], [4.152, 6.164, 6.361], [0.719, 6.55, 5.508], [4.155, 9.45, 10.546], [3.755, 4.588, 6.591], [5.064, 3.862, 10.406], [2.544, 9.824, 8.666], [3.454, 4.271, 8.155], [1.352, 6.788, 12.843], [7.463, 6.754, 8.677], [2.477, 1.639, 16.218], [6.968, 2.287, 11.997], [3.888, 0.28, 6.671], [4.923, 3.544, 6.093], [3.197, 8.644, 9.565], [9.679, 10.195, 7.948], [3.317, 6.366, 18.338], [2.726, 2.436, 22.54], [0.001, 2.428, 22.735], [4.13, 7.677, 23.03], [2.759, 0.679, 24.491], [8.01, 0.68, 24.491], [10.135, 6.527, 16.716], [9.272, 4.03, 20.891], [10.494, 5.924, 22.739], [8.004, 4.178, 24.506], [9.318, 0.947, 20.788], [1.8, 10.084, 17.906], [7.063, 9.998, 17.773], [6.61, 5.879, 16.883], [9.377, 4.174, 23.03], [2.754, 4.176, 24.501], [0.32, 0.673, 24.55], [5.232, 0.61, 15.333], [2.718, 5.922, 22.543], [6.526, 8.31, 19.523], [7.968, 5.922, 22.545], [6.611, 4.07, 18.088], [7.977, 2.438, 22.545], [0.001, 9.422, 22.731], [4.158, 0.737, 20.757], [5.991, 3.06, 19.79], [1.468, 2.427, 24.123], [8.007, 7.675, 24.496], [0.997, 6.402, 20.279], [5.566, 7.682, 24.56], [6.538, 6.808, 20.813], [9.666, 5.771, 20.066], [8.21, 2.9, 18.491], [4.027, 4.302, 20.962], [4.13, 4.178, 23.03], [6.719, 2.43, 24.127], [5.247, 9.427, 22.738], [3.958, 3.85, 15.06], [0.444, 9.354, 20.012], [3.655, 9.121, 19.235], [8.754, 7.468, 20.825], [8.872, 7.862, 17.563], [3.893, 6.562, 14.696], [0.316, 7.676, 24.555], [2.922, 8.355, 17.43], [5.57, 0.678, 24.553], [9.382, 7.673, 23.027], [5.563, 4.178, 24.559], [2.184, 10.259, 20.035], [4.136, 0.68, 23.026], [2.755, 7.675, 24.498], [6.714, 5.928, 24.13], [5.252, 2.431, 22.737], [7.834, 2.332, 20.425], [5.244, 5.93, 22.744], [5.461, 10.235, 19.13], [2.725, 9.426, 22.542], [4.476, 2.142, 16.22], [2.898, 5.916, 20.432], [2.035, 1.655, 19.612], [1.467, 9.423, 24.122], [4.635, 1.329, 18.168], [7.977, 9.426, 22.543], [3.864, 2.592, 19.802], [0.313, 4.174, 24.556], [9.387, 0.675, 23.025], [6.717, 9.427, 24.124], [2.631, 9.551, 15.676], [6.343, 3.223, 16.226], [1.463, 5.922, 24.127], [6.95, 8.506, 15.278], [6.829, 7.978, 17.132], [6.906, 0.516, 20.235], [0.345, 2.722, 17.942], [1.993, 5.307, 14.384], [0.123, 0.51, 16.052], [4.361, 3.928, 17.84], [0.42, 9.201, 12.301], [6.304, 4.558, 12.762], [1.934, 4.663, 16.643], [7.189, 5.53, 19.568], [4.718, 8.974, 14.362], [4.817, 8.403, 16.872], [4.452, 7.188, 20.897], [5.647, 5.178, 14.801], [8.801, 9.526, 19.699], [10.205, 5.553, 14.99], [7.936, 0.484, 15.426], [2.311, 4.202, 19.196], [1.367, 7.326, 16.647], [2.483, 1.222, 12.436], [9.12, 5.005, 12.445]]}, "structure_after_r2SCAN": {"cell_angstrom": [10.5, 10.5, 30.0], "elements": "O Si O O Si O O O O O O O Si Si O O Si Si O O Si O O O O O O Si Si O Si Si O Si Si Si O Si O O O Si Si O O O O O Si Si O O Si Si O O O O O O Si O O O O Si O O O O Si O O O O Hf O O Hf O O O O O O O Hf O O O O O O Hf O O O O Hf O O O Hf Hf O O Hf Hf O O O O O O O O Hf O Hf O Hf Hf O Hf O Hf O Hf O Hf Hf O Hf O O Hf O Hf Hf O O Hf O Hf O Ba Th O O O O O O Th O O Th Th O Ba O O Ba Ba", "tags": "11101010001001110000010010011111101100010101111100010010000101001011001012222211221111222121212211221211112221111112122212222121211121212221121111111111111111111111", "positions_angstrom": [[2.607, 5.25, 10.431], [1.523, 8.264, 12.047], [9.826, 2.391, 11.606], [10.174, 3.996, 5.44], [0.949, -0.116, 16.067], [6.128, 1.006, 5.918], [5.557, 1.183, 10.374], [4.032, 7.667, 8.541], [0.287, 7.834, 7.756], [8.171, 8.088, 8.105], [5.288, 10.4, 12.717], [9.475, 1.37, 5.831], [5.433, 10.312, 6.812], [3.548, 4.077, 9.753], [9.623, 8.754, 10.098], [8.526, 0.119, 11.962], [9.619, 8.668, 8.506], [2.504, 10.096, 7.074], [2.319, 4.42, 5.818], [2.261, 8.677, 6.272], [0.765, 8.012, 6.211], [7.014, 6.767, 10.248], [1.303, 0.606, 6.701], [10.314, 9.224, 5.601], [8.302, 7.98, 12.194], [5.412, 8.695, 6.494], [7.575, 3.194, 5.742], [2.281, 4.581, 17.623], [5.411, 10.226, 11.144], [4.717, 2.91, 12.796], [6.786, 7.826, 11.492], [8.509, 1.625, 11.254], [10.491, 4.399, 10.007], [4.936, 7.294, 7.237], [5.817, 3.456, 11.776], [1.418, 4.156, 10.823], [6.409, 2.52, 8.044], [6.594, 1.3, 9.105], [6.242, 6.45, 7.684], [2.416, 2.912, 10.258], [8.523, 5.543, 8.664], [9.255, 9.198, 11.62], [10.264, 0.127, 6.485], [8.091, 1.329, 9.688], [1.202, 4.076, 12.408], [2.677, 9.117, 12.757], [5.62, 7.525, 12.517], [6.637, 9.251, 10.712], [9.132, 2.937, 6.148], [0.816, 5.0, 6.072], [6.099, 10.469, 8.295], [2.0, 8.026, 10.479], [6.217, 2.586, 6.419], [9.75, 4.507, 8.538], [9.194, 4.964, 17.874], [9.269, 3.171, 7.752], [0.504, 5.069, 7.67], [4.152, 6.164, 6.361], [0.719, 6.55, 5.508], [4.122, 9.49, 10.542], [3.755, 4.588, 6.591], [5.049, 3.886, 10.346], [2.544, 9.824, 8.666], [3.454, 4.271, 8.155], [1.09, 6.864, 12.705], [7.463, 6.754, 8.677], [1.726, 1.328, 15.903], [7.239, 2.608, 11.742], [3.888, 0.28, 6.671], [4.923, 3.544, 6.093], [3.184, 8.651, 9.566], [9.679, 10.195, 7.948], [2.639, 6.117, 18.082], [1.944, 2.219, 22.277], [-0.782, 2.211, 22.472], [3.348, 7.46, 22.767], [1.976, 0.462, 24.228], [7.228, 0.462, 24.228], [9.461, 6.311, 16.485], [8.493, 3.837, 20.624], [9.712, 5.707, 22.476], [7.222, 3.961, 24.243], [8.568, 0.739, 20.54], [1.115, 9.799, 17.624], [6.449, 9.76, 17.574], [5.99, 5.591, 16.585], [8.595, 3.958, 22.768], [1.972, 3.959, 24.238], [-0.463, 0.456, 24.287], [4.396, 0.413, 15.116], [1.935, 5.705, 22.28], [5.782, 8.037, 19.25], [7.185, 5.705, 22.282], [5.901, 3.825, 17.837], [7.194, 2.221, 22.282], [-0.782, 9.205, 22.468], [3.384, 0.504, 20.538], [5.258, 2.833, 19.542], [0.685, 2.21, 23.86], [7.224, 7.458, 24.233], [0.238, 6.139, 19.981], [4.783, 7.465, 24.297], [5.785, 6.564, 20.575], [8.898, 5.548, 19.747], [7.486, 2.663, 18.235], [3.307, 4.094, 20.715], [3.348, 3.962, 22.767], [5.936, 2.213, 23.864], [4.464, 9.21, 22.475], [3.189, 3.542, 14.77], [-0.273, 9.161, 19.752], [2.945, 8.878, 18.983], [8.001, 7.233, 20.569], [8.218, 7.574, 17.497], [3.527, 6.354, 14.542], [-0.467, 7.459, 24.292], [2.298, 8.11, 17.163], [4.788, 0.462, 24.29], [8.6, 7.456, 22.764], [4.781, 3.961, 24.296], [1.473, 10.03, 19.744], [3.354, 0.463, 22.763], [1.972, 7.458, 24.235], [5.932, 5.71, 23.867], [4.469, 2.214, 22.474], [7.086, 2.104, 20.173], [4.461, 5.713, 22.481], [4.771, 9.96, 18.831], [1.942, 9.209, 22.279], [3.69, 1.912, 16.069], [2.153, 5.691, 20.181], [1.324, 1.422, 19.29], [0.684, 9.206, 23.86], [3.905, 1.085, 17.956], [7.194, 9.209, 22.28], [3.139, 2.341, 19.625], [-0.47, 3.957, 24.294], [8.605, 0.458, 22.762], [5.934, 9.21, 23.862], [1.938, 9.221, 15.42], [5.634, 2.913, 15.987], [0.68, 5.705, 23.864], [6.439, 8.294, 15.163], [6.198, 7.678, 16.974], [6.138, 0.286, 19.986], [-0.357, 2.463, 17.661], [1.486, 5.369, 14.342], [-0.61, 0.16, 15.795], [3.666, 3.688, 17.578], [0.229, 9.27, 12.256], [6.372, 4.79, 12.564], [1.244, 4.362, 16.44], [6.423, 5.31, 19.301], [4.344, 8.736, 14.165], [4.232, 8.267, 16.723], [3.693, 6.97, 20.642], [5.088, 4.695, 14.491], [8.068, 9.305, 19.485], [9.581, 5.422, 14.736], [7.26, 0.318, 15.174], [1.61, 3.965, 18.974], [0.754, 6.999, 16.362], [2.544, 1.436, 12.68], [8.918, 4.936, 12.217]]}, "run_times": ["melt and quench of 2 cells with the learned potential PET-MAD, 64 runs (164 atoms): 2,105 to 6,146 s each on 4 vCPUs (AMD EPYC, Intel Xeon).", "r²SCAN relaxation, 128 runs (164 atoms): 163 to 2,644 s each on 16 vCPUs (AMD EPYC, Intel Xeon).", "HSE06 single point, 4 runs (164 atoms): 470 to 730 s each on 16 vCPUs (AMD EPYC, Intel Xeon)."]}